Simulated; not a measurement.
{"formula": "Rb3In3RhO8", "space_group": "R-3m", "property": "a calculation that gave no result", "of": {"calculation": "magnetocrystalline anisotropy", "settings": {"functional": "r2SCAN", "self-consistent": true}}, "method": {"name": "magnetocrystalline anisotropy, for the crystal as relaxed in r²SCAN", "program": "dft"}, "notes": ["The remaining notes are on the crystal's structure and ground state.", "r²SCAN can choose the wrong magnetic order, or give one to a crystal that really has none."], "caution": "The crystal's structure or ground state is in some doubt; see the notes after the results.", "structure": {"cell": {"a": 6.529, "c": 19.372}, "sites": [["Rb", "9d", 0.5, 0, 0.5], ["In", "9e", 0.5, 0, 0], ["Rh", "3a", 0, 0, 0], ["O", "6c", 0, 0, 0.2765], ["O", "18h", 0.155, 0.845, 0.0543]], "relaxed_in": "r²SCAN", "starting_structure": "a calculated one from the Alexandria database"}, "ground_state": {"method": "r²SCAN", "program": "dft", "energy_above_hull_meV_per_atom": 16, "magnetic_order": "ferromagnetic", "kind_of_order_is_decided_in_this_method": false}, "notes_on_the_results": {"notes": ["The anisotropy is not settled, since with spin–orbit coupling it is left with under 0.1 eV of gap. The finest k-mesh has 64 points, with a smearing of 0.05 eV.", "The remaining notes are on the crystal's structure and ground state.", "The magnetic order is undecided, since the lowest states are too close to rank with confidence.", "The gap depends on the order: in r²SCAN and on the same k-points, another state, with opposed spins and no net moment, has a gap that is 0.11 eV wider.", "Without a U, the gap in r²SCAN of a compound with moments on an open d shell can be several times too narrow.", "The ground state leaves out spin–orbit coupling, which is strong on Rh, and can change or remove the moments, and with them the order and any gap."]}, "run_times": {"this_calculation": ["r²SCAN single point with force-theorem magnetic anisotropy, stopped by an error (15 atoms, 4×4×4 k-mesh, spin-polarised): 49 s on 16 vCPUs (Intel Xeon).", "r²SCAN single point (15 atoms, 4×4×4 k-mesh, spin-polarised): 3.1 min on 4 vCPUs (Intel Xeon).", "pymatgen, Ewald sums of magnetic dipoles: 1 s on 4 vCPUs (AMD EPYC).", "r²SCAN+SOC single point (15 atoms, 4×4×4 k-mesh): 49 s on 16 vCPUs (Intel Xeon).", "Together these used 39 vCPU-minutes."]}}